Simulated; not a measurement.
{"formula": "SrMg3SiN4", "space_group": "I4_1/a", "property": "relaxed structure and ground state", "method": {"name": "rev-vdW-DF2", "program": "VASP 6.6.1", "in_general": "The crystal is relaxed with density functional theory in VASP, a plane-wave PAW code, using rev-vdW-DF2, a nonlocal van der Waals functional, with spin. DFT starts from a learned potential's guess (PET-MAD or PET-OMat) where that lies near the starting structure, and from the starting structure too where the guess goes far. A few collinear magnetic orders are tried wherever a moment survives, and the relaxation keeps the starting symmetry unless such an order lowers it. All this is at 0 K, for perfectly ordered crystals, without zero-point energy, spin–orbit coupling or a Hubbard U. VASP gives the energies, forces and stresses, and our own optimiser moves the atoms and the cell, with the stress corrected for the finite cutoff."}, "values": {"volume_Å3_per_atom": 12.6, "density_g_per_cm3": 3.58, "formation_energy_eV_per_atom": -1.133, "band_gap_eV": 2.56, "least_direct_gap_eV": 2.88, "magnetic_order": "none"}, "structure": {"origin_choice": 2, "cell": {"a": 11.564, "c": 13.564}, "sites": [["Sr", "16f", 0.2397, 0.0104, 0.3241], ["Mg", "16f", 0.0044, 0.3906, 0.8205], ["Mg", "16f", 0.0213, 0.4096, 0.5601], ["Mg", "16f", 0.0263, 0.4043, 0.0621], ["Si", "16f", 0.0352, 0.4268, 0.3064], ["N", "16f", 0.0453, 0.0951, 0.4172], ["N", "16f", 0.0543, 0.0765, 0.1998], ["N", "16f", 0.0804, 0.0748, 0.6857], ["N", "16f", 0.0934, 0.0862, 0.9483]], "relaxed_in": "rev-vdW-DF2", "starting_structure": "a measured one from the Crystallography Open Database", "before_relaxation": {"space_group": "I4_1/a", "origin_choice": 2, "cell": {"a": 11.495, "c": 13.512}, "sites": [["Sr", "16f", 0.2409, 0.0068, 0.3196], ["Mg", "16f", 0.0063, 0.3931, 0.8193], ["Mg", "16f", 0.0213, 0.4104, 0.5607], ["Mg", "16f", 0.0249, 0.4056, 0.0623], ["Si", "16f", 0.0331, 0.4247, 0.3075], ["N", "16f", 0.0473, 0.0947, 0.4196], ["N", "16f", 0.0554, 0.0783, 0.1985], ["N", "16f", 0.0786, 0.0765, 0.6862], ["N", "16f", 0.0904, 0.0852, 0.9469]]}}, "measured": ["Measured at an unlisted temperature: a = 11.495 Å and c = 13.512 Å (Schmiechen et al., Chemistry of Materials, 2014; COD 4001936). The relaxed volume is 1.6% larger. In the measured cell, the relaxed fractional coordinates put every atom within 0.08 Å of its measured place."], "notes_on_the_results": {"notes": ["Relaxed SrMg₃SiN₄: space group I4_1/a, 72 atoms in the primitive cell, 12.60 Å³ per atom, 3.58 g/cm³", "Neighbours: Sr has 8 N (7 at 2.65 to 2.97 and 1 at 3.42 Å), 7 Mg at 3.19 to 3.39 Å, 3 Si (1 at 3.22, 1 at 3.23 and 1 at 3.27 Å) and 2 Sr at 3.40 Å [3 more N at 3.73 to 3.83 Å]. Mg1 has 5 N (4 at 2.07 to 2.24 and 1 at 2.84 Å) and 1 Si at 2.76 Å. Mg2 has 4 N at 2.00 to 2.18 Å [MgN₄, with angles of 83 to 124°]. Mg3 has 4 N at 2.07 to 2.25 Å [MgN₄, with angles of 96 to 121°]. Si has 4 N (1 at 1.77, 2 at 1.78 and 1 at 1.79 Å) [SiN₄ tetrahedron, angles 104 to 117°]. N1 has 1 Si at 1.78 Å, 4 Mg (3 at 2.07 to 2.18 and 1 at 2.84 Å) and 2 Sr at 2.76 and 3.42 Å. N2, N3 and N4 have 1 Si at 1.77 to 1.79 Å, 3 Mg at 2.00 to 2.25 Å and 2 Sr at 2.65 to 2.97 Å. The shortest Mg–Mg distance is 2.70 Å and Mg–Si 2.70 Å.", "Formation energy: −1.133 eV per atom, from fcc Sr (space group Fm-3m), hcp Mg (space group P6_3/mmc), Si (space group Fd-3m) and N₂ molecules.", "Magnetism: no moments survive from a start with parallel spins.", "Band gap (rev-vdW-DF2): 2.56 eV, indirect, from a point near k = (0, 0, 0.83) to Γ. The least direct gap is 2.88 eV, at Γ. Here k is in the reciprocal axes of the conventional cell."]}, "run_times": {"this_calculation": ["The learned potential PET-MAD, first guess at the structure, which DFT may not use (72 atoms): 14 s on 4 vCPUs (AMD EPYC).", "VASP, rev-vdW-DF2 single point, 2 runs (72 atoms): 9.0 min (3×3×3 k-mesh) and 9.8 min (2×2×2 k-mesh, spin-polarised, light settings) on 32 vCPUs (AMD EPYC).", "The learned potential PET-OMat, finite-difference Hessian to precondition DFT's relaxation (72 atoms): 21 s on 4 vCPUs (AMD EPYC).", "VASP, rev-vdW-DF2 relaxation (72 atoms, 2×2×2 k-mesh, 5 steps): 28 min on 32 vCPUs (AMD EPYC).", "VASP, rev-vdW-DF2 single point with band energies (72 atoms, 16 k-points, bands at 36 k-points): 42 min on 32 vCPUs (AMD EPYC).", "Together these used 47 vCPU-hours."]}}